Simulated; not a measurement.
{"formula": "Nd5As4O12Cl3", "space_group": "P2/c", "property": "band gap", "method": {"name": "HSE06, without phonons or spin–orbit coupling", "program": "our DFT code", "known_error": "In our tests on crystals other than halides to which it gave 4 to 6 eV, HSE06 missed 14 measured band gaps by 0.4 eV on average, nearly always too narrow, and 28 edges of absorption by as much, either way."}, "notes": ["Real 4f levels can lie within the gap, and absorb light below it.", "Coordinates of k are in the reciprocal axes of the conventional cell.", "The remaining notes are on the crystal's structure and ground state.", "Nd is calculated as trivalent, with its 4f electrons held in the core, so their moment and levels are left out. Its PAW file is pslibrary's, regenerated with an added f projector that was set by agreement with VASP."], "structure": {"cell": {"a": 10.289, "b": 5.442, "c": 16.91, "beta": 123.94}, "sites": [["Nd", "2e", 0, 0.2093, 0.25], ["Nd", "4g", 0.0043, 0.263, 0.5852], ["Nd", "4g", 0.3419, 0.2443, 0.5336], ["As", "4g", 0.2564, 0.263, 0.1494], ["As", "4g", 0.2706, 0.2383, 0.8618], ["O", "4g", 0.0908, 0.3207, 0.1527], ["O", "4g", 0.1382, 0.1563, 0.7431], ["O", "4g", 0.1746, 0.0131, 0.0641], ["O", "4g", 0.1809, 0.4917, 0.8792], ["O", "4g", 0.1862, 0.4992, 0.0558], ["O", "4g", 0.1914, 0.0144, 0.9031], ["Cl", "2f", 0.5, 0.7546, 0.25], ["Cl", "4g", 0.4946, 0.2544, 0.4181]], "relaxed_in": "r²SCAN", "starting_structure": "a calculated one from the Materials Project"}, "values": {"band_gap_eV": 4.99, "gap_type": "indirect", "valence_top_at": "zone-boundary point k = (0.5, 0.5, 0)", "conduction_bottom_at": "Γ", "least_direct_gap_eV": 5.07, "least_direct_gap_at": "zone-boundary point k = (0.5, 0.5, 0)"}, "ground_state": {"method": "r²SCAN", "program": "our DFT code", "energy_above_hull_meV_per_atom": 0, "band_gap_eV": 4.18, "magnetic_order_without_4f_moments": "none"}, "run_times": {"this_property": ["Our DFT code, HSE06 single point with band energies (48 atoms, 8 k-points, bands at 5 k-points): 7.9 min on 32 vCPUs (AMD EPYC)."]}}